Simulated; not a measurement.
{"formula": "Ca2Al2Hf2O9", "space_group": "Pbcn", "property": "point defect", "of": {"defect": "Li on Ca's site"}, "method": {"name": "r²SCAN supercell at one k-point, searched from several starting structures in PBEsol, corrected for its size, and set against HSE06's band edges", "program": "VASP 6.6.1, with our DFT code for the band edges and the permittivity, and pydefect 0.10.1 for the correction", "known_error": "Twenty-four acceptors' levels were 0.26 eV from measured ones on average, and mostly too deep, and localised holes were up to 0.8 eV too deep; formation energies were 0.5 eV off for Schottky and Frenkel pairs, nearly all in halides, and a like calculation of neutral oxygen vacancies was 0.8 eV off."}, "notes": ["Charges from +3 to −1 were calculated, in a supercell of 120 atoms whose images lie 10.6 Å apart. There, at one mean-value k-point, away from Γ, VASP relaxed 14 defect structures with PBEsol, and then, with r²SCAN, the best at each charge that the defect held. A relaxation stops, often at its first step in the second functional, once it is predicted to gain under 4 meV more in the first or 8 meV in the second, and that gain is counted. One that runs out of steps may have up to 50 meV left. The size correction (after Kumagai and Oba) uses a static permittivity of 10.1 to 13.8 by axis.", "The remaining notes are on the crystal's structure and ground state.", "The gap in r²SCAN is typically 20 to 30% too narrow, by our tests."], "caution": "Some of these results are doubtful; see the notes after them.", "structure": {"cell": {"a": 9.074, "b": 5.53, "c": 14.904}, "sites": [["Ca", "8d", 0.0643, 0.1392, 0.1442], ["Al", "8d", 0.1586, 0.3073, 0.528], ["Hf", "8d", 0.1537, 0.3587, 0.8326], ["O", "4c", 0, 0.4816, 0.25], ["O", "8d", 0.0125, 0.2318, 0.9266], ["O", "8d", 0.1636, 0.3108, 0.4095], ["O", "8d", 0.1645, 0.0309, 0.7724], ["O", "8d", 0.2279, 0.4227, 0.0723]], "relaxed_in": "r²SCAN", "starting_structure": "a guess, made by putting other elements into another crystal's structure, and relaxing or resizing it with learned potentials"}, "values": {"host_band_gap_eV": 6.84, "stable_charges": [0, -1], "further_charges_may_be_stable": true, "transition_levels": [{"charges": "0/-1", "above_valence_band_eV": 1.54, "below_conduction_band_eV": 5.3, "kind": "hole localised at the defect"}], "formation_energy_with_fermi_level_at_valence_band_top_eV": {"+1": 2.91, "0": 2.15, "-1": 3.69}, "formation_energy_with_fermi_level_in_mid_gap_eV": 0.27, "growth_for_these_energies": {"favours_the_defect": "most", "chemical_potentials_from_elements_at_0_K_eV": {"Li": -2.97, "Ca": -5.77}, "in_equilibrium_with": ["O₂ gas at 1000 K and 1 bar", "solid HfO₂ from the Materials Project", "solid LiAlO₂ from the Materials Project"]}, "unpaired_electrons": {"0": 1, "-1": 0}, "capture_of_a_carrier": {"charge_before": 0, "captures": "electron", "zero_phonon_line_eV": 5.3, "relaxation_energy_eV": 1.41, "mean_phonon_energy_meV": 61, "huang_rhys_factor": 23.3, "classical_barrier_to_nonradiative_capture_eV": 2.69, "emission_peak_if_radiative_eV": 3.89, "emission_width_at_300_K_eV": 0.76}}, "ground_state": {"method": "r²SCAN", "program": "our DFT code", "energy_above_hull_meV_per_atom": 0, "magnetic_order": "none"}, "notes_on_the_results": {"notes": ["Aligned by the mean electrostatic potential, HSE06's valence-band top lies 0.75 eV below r²SCAN's, and its conduction-band bottom 0.37 eV above r²SCAN's, whose gap is 5.72 eV with the supercell's settings. These values leave out spin–orbit coupling, which hardly changes the ground state's gap. Unless it is said below, a deep level stays put while those edges move, so its depth changes by that edge's shift.", "At the level (0/−1) the hole is localised on a single O (one with 1 Al, 1 Hf and 1 Li neighbours). Its energy is taken from the orbital that it empties, in the distorted cell with that orbital filled, since r²SCAN would spread it out, and moves with the valence-band top from r²SCAN to HSE06. It isn't known whether the defect can turn positive, since no starting structure put a second hole into the first one's distortion.", "At a charge of −1, it has 4 O at 2.02 to 2.41 Å, where Ca had 7 O at 2.32 to 2.60 Å (of which 3 O are now 2.98 to 3.06 Å away), and lies 0.5 Å off the site. At a charge of 0 the defect has the localised hole. 79% of its orbital is on one O. The O's bond to Al, of 1.73 Å, lengthens by 0.06 Å, its bond to Hf, of 2.00 Å, lengthens by 0.20 Å, and its bond to Li, of 2.36 Å, lengthens by 0.83 Å. The O moves 0.40 Å relative to those neighbours.", "At a charge of +1 it or the atoms near it can rearrange, but the best such structure that was found misses being stable by 0.76 eV where it comes nearest: it has 5 O at 2.13 to 2.44 Å, where Ca had 7 O at 2.32 to 2.60 Å (of which 3 O are now 3.22 to 3.61 Å away), and lies 0.8 Å off the site, and one O atom has moved 1.0 Å off its site, and two O have formed a bond of 1.54 Å.", "At a charge of 0 the defect can capture an electron from the conduction-band bottom, which frees 5.30 eV. The atoms then move, by 3.4 amu^½ Å in mass-weighted distance, and give 1.41 eV to phonons, so the emission peaks at 3.89 eV. Of that relaxation, 0.34 eV is the correction for the cell's size, mostly for the ions' polarisation beyond it. The motion and its forces are only those within the cell. By the forces that set off that motion, the phonons' mean energy is 61 meV, and so the Huang–Rhys factor is 23. That makes the band 0.69 eV wide at half its height in the cold, and 0.76 eV at 300 K. The two states' parabolas cross 2.7 eV up, which is the classical barrier to capture without light. Any error in HSE06's gap passes into these energies. Stiff modes rule the phonons' mean energy, so the Huang–Rhys factor is a lower bound. The electron is taken from its band's edge, though by this method it first traps itself in this crystal, by 0.68 eV, which would lower the zero-phonon line by as much. In our tests in GaN, this method's emission peaks were 0.15 to 0.9 eV too low.", "By this method a hole also traps itself in the perfect crystal, by 0.85 eV, so no more than the rest of its depth binds it to the defect.", "O₂ is taken as no richer than at 1000 K and 1 bar, and all else is at 0 K. With the Fermi level less than 3.15 eV below the conduction-band bottom its energy is below zero, so it would form until it had pushed the Fermi level back.", "Only the nearest neighbours are listed, so longer bonds may be left out. HSE06 often makes so wide a gap too narrow, by a few tenths of an eV or, in the widest, by over 2 eV, so levels may lie further from one edge or both than is given, and one just inside the true gap may be missed. The edges' error also passes into the formation energies of charged states, and of those with a shallow or localised carrier."]}, "run_times": {"this_property": ["Our DFT code, HSE06 single point with band energies (60 atoms, 8 k-points, bands at 2 k-points): 2.5 min on 32 vCPUs (AMD EPYC).", "Our DFT code, r²SCAN single point with band energies (60 atoms, 30 k-points, bands at 4 k-points): 24 s on 16 vCPUs (Intel Xeon).", "Our DFT code, r²SCAN DFPT Γ-point phonons, permittivity and Born charges with their ground state (60 atoms, 12 k-points, further k-points of its own for the field's response): 6.5 min on 16 vCPUs (Intel Xeon).", "pydefect, finite-size charge corrections, 23 runs: 2 to 4 s each on 4 vCPUs, summing to 60 s.", "Its runs, timed or not, include those on the perfect crystal, and any on an element, but not those behind its hull of competing phases."]}}